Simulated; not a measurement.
{"formula": "Al2Se2S", "space_group": "C2/m", "property": "electric field gradients and quadrupole couplings", "method": {"name": "r²SCAN+rVV10", "program": "dft", "known_error": "In our tests on 74 crystals, 83 quadrupole couplings of various elements lay typically 10% from the measured ones, and within 25% four times in five, though small ones can be far off."}, "notes": ["The gradients are for atoms at rest. Vzz is the tensor's principal value of largest size. A coupling is the size of eQVzz/h, for the isotope's tabulated quadrupole moment Q (Stone, IAEA, INDC(NDS)-0833, 2021). A site's number counts its element's sites in the structure's order.", "The remaining notes are on the crystal's structure and ground state.", "The gap in r²SCAN+rVV10 is typically 20 to 30% too narrow, by our tests."], "caution": "Some of these results are doubtful; see the notes after them.", "values": {"sites": {"Al1": {"Vzz_1e21_V_per_m2": 1.59, "asymmetry": 0.69, "Vzz_axis": "at 30° to its shortest bond (to S)", "isotope": "27Al", "quadrupole_coupling_size_MHz": 5.63, "highest_NQR_line_MHz": 1.57}, "Al2": {"Vzz_1e21_V_per_m2": 1.09, "asymmetry": 0.33, "Vzz_axis": "along its bonds to S and Se", "isotope": "27Al", "quadrupole_coupling_size_MHz": 3.87, "highest_NQR_line_MHz": 1.14}, "Se1": {"Vzz_1e21_V_per_m2": -15.4, "asymmetry": 0.62}, "Se2": {"Vzz_1e21_V_per_m2": -4.84, "asymmetry": 0.42}, "S": {"Vzz_1e21_V_per_m2": 3.31, "asymmetry": 0.91, "isotope": "33S", "quadrupole_coupling_size_MHz": 5.56, "highest_NQR_line_MHz": 3.14}}}, "structure": {"cell": {"a": 19.675, "b": 3.666, "c": 6.293, "beta": 89.26}, "sites": [["Al", "4i", 0.1229, 0, 0.4085], ["Al", "4i", 0.333, 0, 0.0154], ["Se", "4i", 0.1133, 0, 0.7786], ["Se", "4i", 0.4343, 0, 0.7489], ["S", "4i", 0.2192, 0, 0.1977]], "relaxed_in": "r²SCAN+rVV10", "starting_structure": "a calculated one from the Alexandria database"}, "ground_state": {"method": "r²SCAN+rVV10", "program": "dft", "energy_above_hull_meV_per_atom": 58, "magnetic_order": "none"}, "notes_on_the_results": {"notes": ["By Löwdin's projections, Al1's p orbital along the axis of Vzz holds 0.52 electrons, and the two across it 0.56 each on average; Al2's p orbital along the axis of Vzz holds 0.55 electrons, and the two across it 0.57 each on average. These counts move charge from anions to cations, so they compare only between sites with like neighbours, and to about 0.03 electron. In our tests an imbalance of under 0.2 electron followed the gradient poorly.", "Where the asymmetry is near 1, Vzz's sign and axis say little."]}, "run_times": {"this_property": ["r²SCAN+rVV10 single point with electric field gradients (10 atoms, 160 k-points): 19 s on 4 vCPUs (AMD EPYC).", "r²SCAN+rVV10 single point (10 atoms, 160 k-points): 25 s on 4 vCPUs (AMD EPYC).", "Together these used 2.9 vCPU-minutes."]}}